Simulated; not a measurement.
{"formula": "CeScGe", "space_group": "I4/mmm", "property": "orbital make-up of the electronic states", "method": {"name": "r²SCAN, with Löwdin's projections of the states", "program": "our DFT code", "known_error": "In our tests on 61 crystals, our DFT code and VASP agreed within 0.05 eV on a centre and 1 point on a share nine times in ten, but another choice of orbitals often changes a share by 10 to 60% of itself, and typically moves a centre by 0.1 eV, or by 0.3 for an early metal's d and 0.7 for a metal's p."}, "notes": ["Our DFT code projects the states on free atoms' orbitals, made orthogonal by Löwdin's method, and our own script averages over energy, so counts and shares are approximate.", "A shell's centre is the mean energy of the middle 80% of its filled states, over all its element's atoms, and its marks are the means around their 10% and 90% points. Its count includes its share of the bonds, so a formally empty shell has one too.", "Energies are from the Fermi level, and states are counted down to −12 eV, or −17 for Ce 5d, Sc 3d, Ge 4s and Ge 4p. A shell may have gaps between its marks, so its centre is a mean and needn't be a level. Weight in a distant band can pull a mark far out, and the centre too.", "Densities of states are of both spins, and are converged to about 5%, except beside narrow peaks and in dips. Those at the Fermi level are averaged over about 0.1 eV, so beside a steep edge they take in its tail.", "The rest of the states lies in shells that aren't named, such as most elements' outer s, or in no orbital, as between the atoms. Most metals' empty p shells aren't projected on, so their neighbours' counts and shares take in part of that weight.", "The d shells of Ce and Sc are wide enough to take in part of the neighbours' states, so their weight in the filled states and at the Fermi level can be too high.", "These states are calculated without spin–orbit coupling, which would split Ce 4f.", "The remaining notes are on the crystal's structure and ground state.", "r²SCAN leaves the 4f electron of trivalent Ce at the Fermi level, which can make an insulator a metal. A partly filled 4f shell has several states in r²SCAN, and a calculation can end in one that is up to 0.1 eV per atom above the lowest.", "r²SCAN can give a metal moments that are too large, or that the real one lacks, and can choose the wrong order."], "caution": "The crystal's structure or ground state is in some doubt; see the notes after the results.", "structure": {"cell": {"a": 4.322, "c": 16.169}, "sites": [["Ce", "4e", 0, 0, 0.1794], ["Sc", "4c", 0, 0.5, 0], ["Ge", "4e", 0, 0, 0.3806]], "relaxed_in": "r²SCAN", "starting_structure": "a calculated one from the Materials Project"}, "values": {"filled_shells": {"Ce 5d": {"electrons_per_atom": 2.2, "centre_eV": -1.66, "lower_mark_eV": -5.5, "upper_mark_eV": -0.4}, "Ce 4f": {"electrons_per_atom": 1.1, "centre_eV": -0.35, "lower_mark_eV": -1.1, "upper_mark_eV": -0.2}, "Sc 3d": {"electrons_per_atom": 1.7, "centre_eV": -1.56, "lower_mark_eV": -4.6, "upper_mark_eV": -0.2}, "Ge 4s": {"electrons_per_atom": 1.4, "centre_eV": -8.27, "lower_mark_eV": -8.8, "upper_mark_eV": -7.0}, "Ge 4p": {"electrons_per_atom": 3.2, "centre_eV": -2.06, "lower_mark_eV": -3.3, "upper_mark_eV": -1.0}}, "states_at_the_fermi_level_per_eV_per_atom": 0.79, "mean_states_per_eV_per_atom_in_ranges_from_the_fermi_level": {"−1.5 to 0 eV": 0.89, "−0.3 to 0 eV": 1.12, "0 to 0.3 eV": 1.13, "0 to 1.5 eV": 2.22}, "shares_at_the_fermi_level_percent": {"Sc 3d": 51, "Ce 5d": 21, "Ce 4f": 18, "Ge 4p": 5, "the rest": 5}, "states_at_the_fermi_level_per_eV_per_atom_of_its_element": {"Ce 5d": 0.5, "Ce 4f": 0.44, "Sc 3d": 1.2, "Ge 4s": 0.008, "Ge 4p": 0.11}}, "ground_state": {"method": "r²SCAN", "program": "our DFT code", "energy_above_hull_meV_per_atom": 1, "magnetic_order": "antiferromagnetic", "kind_of_order_is_decided_in_this_method": false}, "notes_on_the_results": {"notes": ["Within 1.5 eV of the Fermi level the density of states, per eV and atom and averaged over about 0.1 eV, is highest (4.68) at the upper end of that range. Within 1.5 eV of the Fermi level it is lowest (0.62) at −0.85 eV.", "The remaining notes are on the crystal's structure and ground state.", "The magnetic order is undecided, since the states that were compared may fill their orbitals differently."]}, "run_times": {"this_property": ["Our DFT code, r²SCAN single point with density of states (12 atoms, 192 k-points, 900-point k-mesh for the density of states, spin-polarised): 38 s on 16 vCPUs (AMD EPYC)."]}}